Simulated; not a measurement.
{"title": "SiH₃Cl(g) → SiH₂Cl* + H*, at two neighbouring rebonded atoms at a step's foot (bare Si and bare Si) on Si(001)-2×1 with rebonded SB steps", "sort": "dissociative adsorption", "process": "epitaxy on Si from the vapour, or its doping, pretreatment or contamination", "equation": "SiH₃Cl(g) → SiH₂Cl* + H*", "surface": "Si(001)-2×1 with rebonded SB steps: a strip of the top layer, three dimers long, that repeats every eight surface spacings. The steps cross its dimer rows, and the lower terrace's first atoms are bonded to their edges. It is clean. The site is two neighbouring rebonded atoms at a step's foot (Si and Si), which are bare. In the equation, * marks a group on the surface.", "molecules": ["chlorosilane"], "series": [{"series": "dissociative adsorption, as the face changes (reaction: SiH₃Cl(g) → SiH₂Cl* + H*; crystal: Si; cover of the other sites: none)", "what_changes": "the face", "here": "(001)-2×1 with rebonded SB steps, at two neighbouring rebonded atoms at a step's foot (bare Si and bare Si)"}, {"series": "dissociative adsorption, as the reaction changes (crystal: Si; face: (001)-2×1 with rebonded SB steps; cover of the other sites: none; at two neighbouring rebonded atoms at a step's foot (bare Si and bare Si))", "what_changes": "the reaction", "here": "SiH₃Cl(g) → SiH₂Cl* + H*"}, {"series": "dissociative adsorption, as the cover of the other sites changes (reaction: SiH₃Cl(g) → SiH₂Cl* + H*; crystal: Si; face: (001)-2×1 with rebonded SB steps; at two neighbouring rebonded atoms at a step's foot (bare Si and bare Si))", "what_changes": "the cover of the other sites", "here": "none"}, {"series": "dissociative adsorption, as the site changes (reaction: SiH₃Cl(g) → SiH₂Cl* + H*; crystal: Si; face: (001)-2×1 with rebonded SB steps; cover of the other sites: none)", "what_changes": "the site", "here": "at two neighbouring rebonded atoms at a step's foot (bare Si and bare Si)"}], "method": {"slab": "The slab has 7 atomic layers, and was built at the bulk's r²SCAN+rVV10 lattice constants. Its lowest two layers are held, as is the underside's ending of H. The top's reconstruction and cover were chosen, and weren't tested against others. For this record DFT relaxed all but the 128 held atoms of the slab's 268 (Si₂₀₄H₆₄), in a periodic cell of 15.37 by 30.75 Å at 90° (4.73 nm²) that is 25 Å high.", "dft": "Plane-wave PAW DFT in our DFT code, with a cutoff of 510 eV (around which the plane waves fade out), the single k-point (0.25, 0.25), Gaussian smearing of 0.02 eV and a dipole correction. Each gas is one molecule in a box, at the same cutoff. Structures were converged on r²SCAN+rVV10's own forces, to 0.03 eV/Å unless a doubt says otherwise, by our optimiser, in which a learned potential only chooses the next point. Each energy is then a single point with a search for lower electronic states, magnetic ones included. The values in HSE06-D3(BJ), rev-vdW-DF2 and RPBE are such single points on r²SCAN+rVV10's structures, and not those methods' own minima or saddles. RPBE has no dispersion term, so can put a state that dispersion binds, as it does a large adsorbed molecule, far too high.", "search": "Paths were searched with the potential PET-MAD (PET-MAD-S 1.6, learned from r²SCAN without spin), with D3(BJ) added. From 2 choices of reacting atoms it relaxed 105 poses with the bonds half made, tried to climb from 17 of them to saddles, and drove the bonds from 10 other starts, and found 9 paths, repeats included. 4 of the lowest paths were then tried in DFT. The record gives one that runs downhill from the gas if there is one, and otherwise the lowest, preferring those without side reactions. Each saddle has a negative curvature in DFT, and was followed down on both sides. A lower path, or another reaction altogether, may exist. Any barrier between the gas and the path's start wasn't searched for in DFT.", "zero_point_terms": "They are harmonic, from the vibrations of 12 atoms at and around the reacting bonds, with all the others held. Each is for r²SCAN+rVV10's own states, and needn't suit a method whose value is between others.", "warnings": "The optimiser's points go through the program's interface for dynamics, which can warn of a trajectory's energy whenever the search jumps to an unrelated structure. A real change of electronic state at a given structure shows against its single point, and is then listed as a doubt."}, "known_errors": ["This sort of step missed our check against measurements. Against 3 measured activation energies of hydrides' and HCl's sticking on Si(001) and Ge(001), with zero-point terms added and the lowest of our mechanisms for each, r²SCAN+rVV10 was off by 0.33 eV on average (98% of their mean size), and too low in each. On the same structures the error was 0.26 eV (77%) in HSE06-D3(BJ), 0.21 eV (62%) in rev-vdW-DF2, 0.19 eV (57%) in RPBE. An apparent activation energy of sticking is only a rough measure of the saddle's energy from the gas.", "In 94 random steps of this kind, a second search with two to four times the tries found a path more than 0.1 eV lower, or one with no barrier, in 6, where barriers averaged 1.0 eV. Six slower ones hadn't ended, and neither search can find a mechanism that wasn't among its routes.", "On our structures, mostly of non-metals, VASP's single points repeated 133 of r²SCAN+rVV10's barriers to 0.008 eV on average (1% of their mean size), and 159 reaction energies to 0.012 eV (1%). A finer k-mesh moved such values by under 0.01 eV on average (under 1%), and by 0.17 eV at most.", "Energies are electronic ones, extrapolated to no smearing, with no zero-point, thermal or entropy terms and no spin–orbit coupling. They hold for this slab and coverage, and the slab's size wasn't varied for this case."], "doubts": ["Some of these results are doubtful; see the notes after them."], "reacting_bonds": {"site_and_mechanism": "SiH₂Cl goes to a surface Si atom and H to the other", "bonds_to_form": ["Si269–Si24", "H271–Si23"], "bonds_to_break": ["Si269–H271"]}, "outcome": "One saddle was found on the path.", "values": [{"quantity": "barrier", "definition": "The energy of the saddle less that of the path's start.", "eV": {"r²SCAN+rVV10": 0.13, "HSE06-D3(BJ)": 0.11, "rev-vdW-DF2": 0.15, "RPBE": 0.13}, "agreement": "The slab's 3 methods with dispersion span 0.04 eV, or 31% of r²SCAN+rVV10's value.", "zero_point_term_to_add_eV": {"r²SCAN+rVV10": -0.02}}, {"quantity": "saddle's energy from the gas", "definition": "The energy of the saddle less that of the reactants apart. It's negative where the saddle lies below the gas's level.", "eV": {"r²SCAN+rVV10": -0.36, "HSE06-D3(BJ)": -0.51, "rev-vdW-DF2": -0.31, "RPBE": 0.22}, "agreement": "The slab's 3 methods with dispersion agree on the sign, and span 0.20 eV, or 56% of r²SCAN+rVV10's value. RPBE, without dispersion, has the opposite sign to r²SCAN+rVV10.", "zero_point_term_to_add_eV": {"r²SCAN+rVV10": -0.02}}, {"quantity": "reverse barrier", "definition": "The energy of the saddle less that of the path's end.", "eV": {"r²SCAN+rVV10": 2.13, "HSE06-D3(BJ)": 2.07, "rev-vdW-DF2": 1.89, "RPBE": 1.92}, "agreement": "The slab's 3 methods with dispersion span 0.24 eV, or 11% of r²SCAN+rVV10's value.", "zero_point_term_to_add_eV": {"r²SCAN+rVV10": -0.07}}, {"quantity": "largest rise", "definition": "Each method's own largest rise from one state to a later one, between the reactants and the products, among the states that it calculated. In r²SCAN+rVV10 it's from the path's start to the saddle.", "eV": {"r²SCAN+rVV10": 0.13, "HSE06-D3(BJ)": 0.11, "rev-vdW-DF2": 0.15, "RPBE": 0.22}, "agreement": "The slab's 3 methods with dispersion span 0.04 eV, or 31% of r²SCAN+rVV10's value.", "zero_point_term_to_add_eV": {"r²SCAN+rVV10": -0.02}}, {"quantity": "adsorption energy", "definition": "The energy of the path's start less that of the reactants apart. It's negative where the gas binds, before it reacts. Only places near the reacting sites were searched.", "eV": {"r²SCAN+rVV10": -0.49, "HSE06-D3(BJ)": -0.61, "rev-vdW-DF2": -0.46, "RPBE": 0.09}, "agreement": "The slab's 3 methods with dispersion agree on the sign, and span 0.15 eV, or 31% of r²SCAN+rVV10's value. RPBE, without dispersion, has the opposite sign to r²SCAN+rVV10.", "zero_point_term_to_add_eV": {"r²SCAN+rVV10": 0.0}}, {"quantity": "reaction energy", "definition": "The energy of the path's end less that of the reactants apart. It's negative where the step releases energy. The product is the minimum in which this path ends, and may not be the lowest.", "eV": {"r²SCAN+rVV10": -2.49, "HSE06-D3(BJ)": -2.58, "rev-vdW-DF2": -2.2, "RPBE": -1.7}, "agreement": "The slab's 3 methods with dispersion agree on the sign, and span 0.38 eV, or 15% of r²SCAN+rVV10's value. RPBE, without dispersion, has the same sign as r²SCAN+rVV10.", "zero_point_term_to_add_eV": {"r²SCAN+rVV10": 0.05}}, {"quantity": "reaction energy to the lowest product found", "definition": "The same equation's energy, to the lowest product of a separate search over sites and conformers, which a learned potential proposed and DFT relaxed. No path to that product was calculated. This case's series take this value. Its route or site, before it relaxed: SiH₂Cl goes to a surface Si atom and H to the other. In it Si23 is bonded to Si269, Si55, Si54 and Si27; Si24 is bonded to H271, Si55, Si56 and Si28; Si269 is bonded to H272, H273, Cl270 and Si23; H271 is bonded to Si24.", "eV": {"r²SCAN+rVV10": -2.61, "HSE06-D3(BJ)": -2.74, "rev-vdW-DF2": -2.35, "RPBE": -1.79}, "agreement": "The slab's 3 methods with dispersion agree on the sign, and span 0.39 eV, or 15% of r²SCAN+rVV10's value. RPBE, without dispersion, has the same sign as r²SCAN+rVV10."}], "rate_constants": {"about": "log₁₀ of rates in s⁻¹ over one saddle at one site, by harmonic transition-state theory. Each takes its method's energies, and r²SCAN+rVV10's quantum vibrations of the atoms that the zero-point terms cover, with those under 50 cm⁻¹ raised to that. The spread is that of the methods with dispersion. It isn't the whole error, since tunnelling, other paths, anharmonic motion and the other atoms' entropy are left out. None is given where a barrier is too low for the theory, or from a molecule that the method binds by under 3kT. They haven't been checked against measurements, and aren't rates of growth or etching.", "tables": [{"of": "From the gas over the saddle. It's for a free site and an ideal gas at 1 Torr, and holds while adsorbed molecules mostly desorb again. None is given where they would mostly fill the site.", "rates": [{"celsius": 400, "log10_per_second": {"r²SCAN+rVV10": 4.3, "HSE06-D3(BJ)": null, "rev-vdW-DF2": 3.9, "RPBE": -0.1}}, {"celsius": 600, "log10_per_second": {"r²SCAN+rVV10": 3.8, "HSE06-D3(BJ)": 4.7, "rev-vdW-DF2": 3.5, "RPBE": 0.5}, "spread_in_decades": 1.2}, {"celsius": 800, "log10_per_second": {"r²SCAN+rVV10": 3.6, "HSE06-D3(BJ)": 4.2, "rev-vdW-DF2": 3.3, "RPBE": 0.8}, "spread_in_decades": 0.9}, {"celsius": 1000, "log10_per_second": {"r²SCAN+rVV10": 3.4, "HSE06-D3(BJ)": 4.0, "rev-vdW-DF2": 3.2, "RPBE": 1.1}, "spread_in_decades": 0.8}]}, {"of": "From the path's start over the saddle. The molecule can desorb instead, so this doesn't rank gases by how readily they react.", "rates": [{"celsius": 400, "log10_per_second": {"r²SCAN+rVV10": 11.0, "HSE06-D3(BJ)": 11.2, "rev-vdW-DF2": 10.9, "RPBE": null}, "spread_in_decades": 0.3}, {"celsius": 600, "log10_per_second": {"r²SCAN+rVV10": 11.2, "HSE06-D3(BJ)": 11.4, "rev-vdW-DF2": 11.1, "RPBE": null}, "spread_in_decades": 0.3}, {"celsius": 800, "log10_per_second": {"r²SCAN+rVV10": 11.3, "HSE06-D3(BJ)": 11.4, "rev-vdW-DF2": 11.2, "RPBE": null}, "spread_in_decades": 0.2}, {"celsius": 1000, "log10_per_second": {"r²SCAN+rVV10": 11.4, "HSE06-D3(BJ)": 11.5, "rev-vdW-DF2": 11.3, "RPBE": null}, "spread_in_decades": 0.2}]}, {"of": "Backwards from the path's end over the saddle.", "rates": [{"celsius": 400, "log10_per_second": {"r²SCAN+rVV10": -2.4, "HSE06-D3(BJ)": -2.0, "rev-vdW-DF2": -0.6, "RPBE": -0.8}, "spread_in_decades": 1.8}, {"celsius": 600, "log10_per_second": {"r²SCAN+rVV10": 1.2, "HSE06-D3(BJ)": 1.5, "rev-vdW-DF2": 2.6, "RPBE": 2.4}, "spread_in_decades": 1.4}, {"celsius": 800, "log10_per_second": {"r²SCAN+rVV10": 3.5, "HSE06-D3(BJ)": 3.7, "rev-vdW-DF2": 4.6, "RPBE": 4.4}, "spread_in_decades": 1.1}, {"celsius": 1000, "log10_per_second": {"r²SCAN+rVV10": 5.0, "HSE06-D3(BJ)": 5.2, "rev-vdW-DF2": 6.0, "RPBE": 5.8}, "spread_in_decades": 1.0}]}]}, "notes": ["HSE06-D3(BJ)'s values are less sure, since the program warned of the surface before the step, the path's start, the saddle and the path's end (dispersion reference change).", "In rev-vdW-DF2 the atoms' moments differ much from r²SCAN+rVV10's in the path's end.", "In RPBE the atoms' moments differ much from r²SCAN+rVV10's in the path's end."], "states": {"about": "All of these are r²SCAN+rVV10's, unless a key names another method. An atom's number is its place in the cell, and a bonded neighbour is any atom within about 1.3 times the sum of the covalent radii, which at a saddle can be a mere contact. Energies count from the surface before the step, with any arriving gas far away. An imaginary wavenumber is from DFT's curvature along a direction that the optimiser's model gave, so its size is a lower limit. Stiff vibrations are the harmonic ones above 1300 cm⁻¹, of the atoms around the reacting bonds alone. Bader's charges are left out where their basins were doubtful, and on a slab with covalent bonds between like atoms, where their signs can mislead. Löwdin's are on another scale, and are too positive by the electrons that their orbitals miss, as their mean shows. Atoms' moments are Hirshfeld's. A slab's gap and edges are those of the whole thin slab at its k-points, surface states and underside included, so they aren't the material's own. Those points omit Γ, so they can overstate even the slab's gap, and serve only to compare states. Where a molecule has no bound empty level, its LUMO is a state of its box. The dipole is the whole cell's, and is positive where its positive end is on top.", "in_order": [{"state": "the surface before the step", "is": "a minimum", "bonded_neighbours_Å": {"Si23": "Si54 2.35, Si55 2.35, Si27 2.47", "Si24": "Si55 2.41, Si56 2.42, Si28 2.52"}, "loewdin_charges_e": {"Si23": 0.2, "Si24": -0.1, "mean of all atoms": 0.04}, "gap_eV": {"r²SCAN+rVV10": 0.39, "HSE06-D3(BJ)": 0.65}, "band_edges_from_the_vacuum_eV": {"r²SCAN+rVV10": {"highest_filled": -5.05, "lowest_empty": -4.66}, "HSE06-D3(BJ)": {"highest_filled": -5.15, "lowest_empty": -4.49}}, "dipole_e_Å": -0.39}, {"state": "the arriving gas", "is": "a molecule of SiH₃Cl", "lengths_Å": {"Si269–H271": 1.48}, "stiff_vibrations_per_cm": [2246, 2255, 2256], "bonded_neighbours_Å": {"Si269": "H272 1.48, H271 1.48, H273 1.48, Cl270 2.05", "H271": "Si269 1.48"}, "loewdin_charges_e": {"Si269": 0.8, "H271": -0.08, "mean of all atoms": 0.06}, "homo_lumo_gap_eV": {"r²SCAN+rVV10": 7.31, "HSE06-D3(BJ)": 7.88}}, {"state": "the path's start", "is": "a minimum", "energy_eV": -0.49, "lengths_Å": {"Si269–Si24": 4.4, "H271–Si23": 1.86, "Si269–H271": 1.54}, "stiff_vibrations_per_cm": [1831, 2265, 2289], "bonded_neighbours_Å": {"Si23": "H271 1.86, Si55 2.37, Si54 2.37, Si27 2.49", "Si24": "Si55 2.41, Si56 2.43, Si28 2.52", "Si269": "H272 1.47, H273 1.47, H271 1.54, Cl270 2.04", "H271": "Si269 1.54, Si23 1.86"}, "loewdin_charges_e": {"Si23": 0.23, "Si24": -0.15, "Si269": 0.86, "H271": -0.12, "mean of all atoms": 0.04}, "gap_eV": {"r²SCAN+rVV10": 0.4, "HSE06-D3(BJ)": 0.67}, "dipole_e_Å": -0.03}, {"state": "the saddle", "is": "a saddle", "energy_eV": -0.36, "lengths_Å": {"Si269–Si24": 3.13, "H271–Si23": 1.89, "Si269–H271": 1.59}, "angles_deg": {"H271–Si269–Si24": 66, "Si269–H271–Si23": 164}, "imaginary_wavenumber_per_cm": 99, "stiff_vibrations_per_cm": [1558, 2204, 2244], "bonded_neighbours_Å": {"Si23": "H271 1.89, Si55 2.36, Si54 2.40, Si27 2.49", "Si24": "Si55 2.37, Si56 2.44, Si28 2.50", "Si269": "H273 1.48, H272 1.48, H271 1.59, Cl270 2.06", "H271": "Si269 1.59, Si23 1.89"}, "loewdin_charges_e": {"Si23": 0.19, "Si24": -0.08, "Si269": 0.75, "H271": -0.11, "mean of all atoms": 0.04}, "gap_eV": {"r²SCAN+rVV10": 0.41, "HSE06-D3(BJ)": 0.68}, "dipole_e_Å": -0.27}, {"state": "the path's end", "is": "a minimum", "energy_eV": -2.49, "lengths_Å": {"Si269–Si24": 2.33, "H271–Si23": 1.49, "Si269–H271": 3.69}, "stiff_vibrations_per_cm": [2157, 2207, 2218], "bonded_neighbours_Å": {"Si23": "H271 1.49, Si55 2.39, Si54 2.40, Si27 2.50", "Si24": "Si269 2.33, Si55 2.38, Si56 2.39, Si28 2.47", "Si269": "H273 1.48, H272 1.48, Cl270 2.07, Si24 2.33", "H271": "Si23 1.49"}, "loewdin_charges_e": {"Si23": 0.17, "Si24": 0.02, "Si269": 0.64, "H271": -0.04, "mean of all atoms": 0.04}, "moments_muB": {"cell": 0.0, "Si21": -0.33, "Si22": 0.26, "Si1": 0.15, "Si3": -0.13}, "gap_eV": {"r²SCAN+rVV10": 0.38, "HSE06-D3(BJ)": 0.62}, "dipole_e_Å": -0.3}]}, "structures": {"about": "Positions in Å of the reacting groups and the atoms that hold them, with the vacuum along +z. The slab is periodic in its plane, so two bonded atoms may be printed a cell apart. The minima and saddles are r²SCAN+rVV10's.", "the path's start": "Si23 7.69 10.70 13.39; Si24 11.47 10.43 14.02; Si27 7.73 13.18 13.55; Si28 11.48 12.92 13.61; Si54 5.65 9.82 12.55; Si55 9.70 9.80 12.51; Si56 13.33 9.81 12.57; Si269 7.93 9.20 16.32; Cl270 8.50 7.46 15.44; H271 7.84 10.25 15.19; H272 6.57 9.09 16.89; H273 8.94 9.68 17.28", "the saddle": "Si23 7.74 10.67 13.48; Si24 11.39 10.48 13.89; Si27 7.75 13.16 13.55; Si28 11.47 12.96 13.60; Si54 5.67 9.82 12.59; Si55 9.65 9.81 12.41; Si56 13.33 9.80 12.59; Si269 9.51 9.72 16.28; Cl270 9.95 7.77 15.79; H271 8.74 10.39 15.06; H272 8.33 9.62 17.18; H273 10.57 10.41 17.03", "the path's end": "Si23 7.68 10.57 13.72; Si24 11.49 10.56 13.70; Si27 7.74 13.06 13.58; Si28 11.48 13.02 13.56; Si54 5.72 9.85 12.55; Si55 9.58 9.81 12.49; Si56 13.44 9.81 12.51; Si269 11.32 9.92 15.93; Cl270 10.65 7.97 16.02; H271 7.73 10.07 15.13; H272 10.32 10.78 16.62; H273 12.61 10.00 16.66"}, "notes_on_the_results": {"doubts": ["Each slab's structure was made without spin, and wasn't made again where a single point found a lower state, to keep the steps buckled. ", "The single point of the lowest product has a force of 0.11 eV/Å, where the run that made its structure had 0.03. That run had no spin, and the single point has moments.", "The program warned of the lowest product in HSE06-D3(BJ) (dispersion reference change).", "The single point of the path's end has a force of 0.23 eV/Å, where the run that made its structure had 0.01. That run had no spin, and the single point has moments."]}, "run_times": ["relaxations with the learned potential PET-MAD and D3(BJ) (268 atoms): 100 s on 8 vCPUs (AMD EPYC).", "r²SCAN+rVV10 relaxation in our DFT code, with the learned potential PET-MAD choosing the steps, 12 runs (268 to 273 atoms): 204 to 870 s each on 16 vCPUs (AMD EPYC, Intel Xeon).", "a run of our DFT code that needed more memory, 18 runs (268 to 273 atoms): 148 to 775 s each on 16 vCPUs (AMD EPYC, AMD EPYC 9755, Intel Xeon Platinum 8488C).", "r²SCAN+rVV10 single point in our DFT code, with a search for lower electronic states, 15 runs (268 to 273 atoms): 359 to 3,267 s each on 32 vCPUs (AMD EPYC, Intel Xeon).", "search for the step's paths with the learned potential PET-MAD and D3(BJ) (273 atoms): 5,469 s on 16 vCPUs (AMD EPYC).", "r²SCAN+rVV10 relaxation of a molecule in our DFT code, with the learned potential PET-MAD choosing the steps (5 atoms): 15 s on 8 vCPUs (AMD EPYC).", "r²SCAN+rVV10 single point of a molecule in our DFT code, with a search for lower electronic states (5 atoms): 17 s on 8 vCPUs (AMD EPYC).", "r²SCAN+rVV10 search for saddles and their ends in our DFT code, with the learned potential PET-MAD choosing the steps (273 atoms): 4,861 s on 16 vCPUs (AMD EPYC).", "search for the lowest product with the learned potential PET-MAD and D3(BJ) (273 atoms): 758 s on 16 vCPUs (AMD EPYC).", "rev-vdW-DF2 single point in our DFT code, with a search for lower electronic states, 2 runs (268 to 273 atoms): 178 to 283 s each on 32 vCPUs (AMD EPYC).", "RPBE single point in our DFT code, with a search for lower electronic states, 2 runs (268 to 273 atoms): 358 to 1,147 s each on 16 vCPUs (AMD EPYC, AMD EPYC 9755).", "HSE06-D3(BJ) single point in our DFT code, with a search for lower electronic states (273 atoms): 99 s on one H100.", "rev-vdW-DF2 single point of a molecule in our DFT code, with a search for lower electronic states (5 atoms): 19 s on 8 vCPUs (AMD EPYC).", "RPBE single point of a molecule in our DFT code, with a search for lower electronic states (5 atoms): 10 s on 8 vCPUs (AMD EPYC).", "HSE06-D3(BJ) single point of a molecule in our DFT code, with a search for lower electronic states (5 atoms): 18 s on 8 vCPUs (AMD EPYC).", "HSE06-D3(BJ) single point in our DFT code, with a search for lower electronic states (268 atoms): 55 s on one H200.", "rev-vdW-DF2 single points on 3 structures in our DFT code, with a search for lower electronic states (273 atoms): 1,631 s on 32 vCPUs (Intel Xeon).", "RPBE single points on 3 structures in our DFT code, with a search for lower electronic states (273 atoms): 2,325 s on 16 vCPUs (Intel Xeon).", "HSE06-D3(BJ) single points on 3 structures in our DFT code, with a search for lower electronic states (273 atoms): 10,648 s on 32 vCPUs (Intel Xeon).", "r²SCAN+rVV10 force constants by finite differences in our DFT code, 4 runs (268 to 273 atoms): 1,181 to 3,121 s each on 16 vCPUs (AMD EPYC).", "r²SCAN+rVV10 force constants by finite differences in our DFT code (5 atoms): 81 s on 8 vCPUs (AMD EPYC)."]}